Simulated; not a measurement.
{"formula": "ErMnGe", "space_group": "Pnma", "property": "plasma frequency and Fermi velocity", "method": {"name": "r²SCAN", "program": "Our DFT code and BoltzTraP2 26.3.1", "known_error": "In our tests on 28 metals, its plasma frequencies missed the measured ones by 13% in the median and were mostly too high, most of all in the magnets Fe and FeSn, at 1.7 and 2.6 times the measured."}, "notes": ["BoltzTraP2 interpolated the bands from 164 irreducible k-points. The sums over the Fermi surface are at 300 K, without spin–orbit coupling. The plasma frequency is Drude's, unscreened. All electrons are taken to have one mean free path λ, which isn't calculated. Correlations that make electrons heavier are left out.", "These are the figures of the magnetic order that is given, and can change much with that order.", "The remaining notes are on the crystal's structure and ground state.", "Er is calculated as trivalent, with its 4f electrons held in the core, so their moment and levels are left out. Its PAW file is pslibrary's, regenerated with an added f projector that was set by agreement with VASP.", "A non-collinear magnetic order, of which none was calculated, may be lower.", "r²SCAN can give a metal moments that are too large, or that the real one lacks, and can choose the wrong order.", "r²SCAN's large moments on Mn made several metals' volumes over 5% too large in our tests."], "values": {"plasma_frequency_eV": 1.96, "rms_fermi_velocity_1e5_m_per_s": 1.91, "resistivity_times_mean_free_path_1e-16_ohm_m2": 25.8, "lowest_plasma_frequency_eV": 1.79, "highest_plasma_frequency_eV": 2.26, "resistivity_times_mean_free_path_along_best_axis_1e-16_ohm_m2": 18.9, "resistivity_times_mean_free_path_along_worst_axis_1e-16_ohm_m2": 32.2}, "structure": {"cell": {"a": 6.961, "b": 4.101, "c": 8.107}, "sites": [["Er", "4c", 0.0249, 0.25, 0.1814], ["Mn", "4c", 0.1418, 0.25, 0.5621], ["Ge", "4c", 0.2709, 0.25, 0.8802]], "relaxed_in": "r²SCAN", "starting_structure": "a measured one from the Crystallography Open Database"}, "ground_state": {"method": "r²SCAN", "program": "our DFT code", "energy_above_hull_meV_per_atom": 0, "magnetic_order_without_4f_moments": "antiferromagnetic"}, "notes_on_the_results": {"notes": ["The plasma frequency is 2.26 eV along b, 1.79 along c and 1.79 along a, with a root mean square of 1.96. On their own k-mesh, these sums have 0.78 states per eV and atom at the Fermi level.", "The resistivity times λ is 18.9 × 10⁻¹⁶ Ω m² along b, 31.1 along a and 32.2 along c, with a harmonic mean of 25.8."]}, "run_times": {"this_property": ["Our DFT code, r²SCAN single point with band energies, 3 runs (12 atoms, 360 k-points, spin-polarised): from 90 s (bands at 164 k-points) to 1.8 min (bands at 69 k-points) on 16 vCPUs (AMD EPYC), summing to 5.0 min.", "BoltzTraP2, band interpolation and Boltzmann transport, 2 runs (12 atoms, 10 bands): 5 s (69 irreducible k-points) and 6 s (164 irreducible k-points) on 4 vCPUs (AMD EPYC).", "Together these used 81 vCPU-minutes."]}}